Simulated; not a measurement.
{"formula": "YP5O14", "space_group": "C2/c", "property": "point defect", "of": {"defect": "Ce on Y's site", "site": ["Y", "4e", 0, 0.0201, 0.25]}, "method": {"name": "r²SCAN supercell at one k-point, searched from several starting structures in PBEsol, corrected for its size, and set against HSE06's band edges", "program": "VASP 6.6.1, with our DFT code for the band edges and the permittivity, and pydefect 0.10.1 for the correction", "known_error": "Levels of a 4f shell weren't checked against measurement, but in r²SCAN Eu's lay 1.1 and 2.9 eV nearer the valence band, in two crystals, than an empirical model of spectra puts them; formation energies were 0.5 eV off for Schottky and Frenkel pairs, nearly all in halides, and a like calculation of neutral oxygen vacancies was 0.8 eV off."}, "notes": ["Only the nearest neighbours are listed, so longer bonds may be left out.", "The remaining notes are on the crystal's structure and ground state.", "The gap in r²SCAN is typically 20 to 30% too narrow, by our tests."], "caution": "Some of these results are doubtful; see the notes after them.", "structure": {"cell": {"a": 12.919, "b": 12.791, "c": 12.467, "beta": 91.43}, "sites": [["Y", "4e", 0, 0.0201, 0.25], ["Y", "4e", 0, 0.4684, 0.25], ["P", "8f", 0.0239, 0.3486, 0.5336], ["P", "8f", 0.146, 0.034, 0.9996], ["P", "8f", 0.1488, 0.1683, 0.6029], ["P", "8f", 0.1779, 0.2483, 0.2605], ["P", "8f", 0.1823, 0.3632, 0.8906], ["O", "8f", 0.0239, 0.3983, 0.4273], ["O", "8f", 0.0602, 0.4028, 0.6327], ["O", "8f", 0.0769, 0.0655, 0.087], ["O", "8f", 0.0855, 0.2393, 0.5223], ["O", "8f", 0.0899, 0.1287, 0.693], ["O", "8f", 0.0918, 0.3019, 0.9437], ["O", "8f", 0.113, 0.038, 0.8863], ["O", "8f", 0.1161, 0.1549, 0.2844], ["O", "8f", 0.1291, 0.3491, 0.2322], ["O", "8f", 0.1527, 0.4516, 0.8219], ["O", "8f", 0.1935, 0.0822, 0.5273], ["O", "8f", 0.2419, 0.2731, 0.8348], ["O", "8f", 0.2441, 0.2375, 0.636], ["O", "8f", 0.2496, 0.3966, 0.9916]], "relaxed_in": "r²SCAN", "starting_structure": "a calculated one from the Materials Project"}, "values": {"stable_charges": null, "transition_levels": null, "formation_energy_with_fermi_level_at_valence_band_top_eV": null, "formation_energy_with_fermi_level_in_mid_gap_eV": null}, "ground_state": {"method": "r²SCAN", "program": "our DFT code", "energy_above_hull_meV_per_atom": 0, "magnetic_order": "none"}, "notes_on_the_results": {"notes": ["Charges from +1 to −3 were calculated, in a supercell of 80 atoms whose images lie 9.1 Å apart. There, at one mean-value k-point, away from Γ, VASP relaxed 19 defect structures with PBEsol, and then, with r²SCAN, the best at each charge that the defect held. A relaxation stops, often at its first step in the second functional, once it is predicted to gain under 4 meV more in the first or 8 meV in the second, and that gain is counted. One that runs out of steps may have up to 50 meV left. The size correction (after Kumagai and Oba) uses a static permittivity of 5.6 to 6.1 by axis. Of two sites it is on the one that is lowest at a charge of +1, by 0.03 eV in PBEsol. Its other charges were started only there, and on another site its levels may differ.", "The band edges are HSE06's, by our DFT code, 7.5 eV apart. Aligned by the mean electrostatic potential, HSE06's valence-band top lies 0.85 eV below r²SCAN's, and its conduction-band bottom 0.41 eV above r²SCAN's, whose gap is 6.24 eV with the supercell's settings. Unless it is said below, a deep level stays put while those edges move, so its depth changes by that edge's shift.", "The defect's levels aren't settled, since at a charge of −1, −2 and −3 a run didn't finish or didn't settle.", "The study goes on without counting those runs of the defect, so none of the numbers below is settled. That leaves no calculated state at a charge of −2 and −3, though one there may be stable. It may lie far lower, so any formation energy below may be far too high, and any charge beyond those that were calculated is a guess. As the Fermi level rises through the gap, the defect's charge goes from +1 to 0. (+1/0) lies 2.85 eV above the valence-band top and 4.65 eV below the conduction-band bottom. A missing state could only deepen the donor level.", "At a charge of +1, it has 8 O at 2.32 to 2.37 Å, where Y had 8 O at 2.32 to 2.36 Å. At a charge of 0, with one unpaired electron and 99% of the atoms' spin on one Ce, it has 8 O at 2.38 to 2.47 Å, where Y had 8 O at 2.32 to 2.36 Å.", "Formation energy, not settled: 0.32 eV with the Fermi level in mid-gap (−2.53 eV at the valence-band top and 0.32 eV at the conduction-band bottom), under the conditions of growth that favour the defect most, with chemical potentials, counted from the elements at 0 K, of −7.83 eV for Ce and −8.08 eV for Y, in equilibrium with solid CeP₅O₁₄ from the Materials Project. Where the energy is below zero, the defect would form until it had moved the Fermi level.", "At a charge of +1 the defect can capture an electron from the conduction-band bottom, which frees 4.65 eV. Its luminescence isn't settled, since its levels aren't, so these numbers are only for information. The atoms then move, by 2.5 amu^½ Å in mass-weighted distance, and give 0.89 eV to phonons, so the emission peaks at 3.76 eV. Of that relaxation, 0.38 eV is the correction for the cell's size, mostly for the ions' polarisation beyond it. The motion and its forces are only those within the cell. By the forces that set off that motion, the phonons' mean energy is 105 meV, and so the Huang–Rhys factor is 8.5. That makes the band 0.72 eV wide at half its height in the cold, and 0.73 eV at 300 K. The two states' parabolas cross 4.0 eV up, which is the classical barrier to capture without light. Any error in HSE06's gap passes into these energies.", "At a charge of −1, −2 and −3 at least one starting structure didn't settle, or rearranged the whole cell, and is left out. Where Ce has a partly filled d or f shell, its levels are less sure, since r²SCAN misplaces such a shell. Spin–orbit coupling is left out, though it is strong in the f shell of Ce."]}, "run_times": {"this_property": ["Our DFT code, r²SCAN single point (80 atoms, 12 k-points): 15 s on 16 vCPUs (AMD EPYC).", "Our DFT code, HSE06 single point with band energies (80 atoms, 9 k-points, bands at 1 k-point): 5.8 min on 32 vCPUs (AMD EPYC).", "Our DFT code, r²SCAN single point with band energies (80 atoms, 30 k-points, bands at 4 k-points): 22 s on 16 vCPUs (AMD EPYC).", "Our DFT code, r²SCAN DFPT Γ-point phonons, permittivity and Born charges with their ground state (80 atoms, 12 k-points, further k-points of its own for the field's response): 7.9 min on 16 vCPUs (AMD EPYC).", "pydefect, finite-size charge corrections, 13 runs: 2 s each on 4 vCPUs, summing to 26 s.", "Its runs, timed or not, include those on the perfect crystal, and any on an element, but not those behind its hull of competing phases."]}}